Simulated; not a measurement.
{"formula": "Zn2WMoO6", "space_group": "P2_1/c", "property": "electric field gradients and quadrupole couplings", "method": {"name": "r²SCAN+U (U = 3 eV on W and 2.7 eV on Mo)", "program": "dft", "known_error": "In our tests on 74 crystals, none a known magnet or with a U, 83 quadrupole couplings lay typically 10% from the measured ones, but small ones can be far off, and in four salts with nearly degenerate d orbitals Fe's Mössbauer splittings were mostly 1.6 to 3 times too large."}, "notes": ["The gradients are for atoms at rest. Vzz is the tensor's principal value of largest size. A coupling is the size of eQVzz/h, for the isotope's tabulated quadrupole moment Q (Stone, IAEA, INDC(NDS)-0833, 2021). A site's number counts its element's sites in the structure's order.", "Spin–orbit coupling is left out, which can move the gradients at and beside W. In our tests it moved some heavy elements' by next to nothing, and Bi's in Bi₂Se₃ by over half.", "We haven't compared a gradient at W with measurement, so the known error doesn't cover it.", "The gradients are those of the magnetic state, whose order, uneven filling of the orbitals or slight distortion can give a site a gradient or an asymmetry that the structure's symmetry forbids. Where it makes a site's atoms differ, the largest is given. An NQR line leaves out the hyperfine field of that order, which would split it.", "The remaining notes are on the crystal's structure and ground state.", "The gap in r²SCAN+U may be too narrow, but a U on Mo or W can also open a gap in a crystal that is really a metal.", "The magnetic orders were compared without spin–orbit coupling, which is strong on W, and can change which is lowest.", "r²SCAN+U can choose the wrong magnetic order, or give one to a crystal that really has none."], "caution": "The crystal's structure or ground state is in some doubt; see the notes after the results.", "values": {"sites": {"Zn": {"Vzz_1e21_V_per_m2": -5.37, "asymmetry": 0.45, "Vzz_axis": "at 33° to its shortest bond (to O)", "isotope": "67Zn", "quadrupole_coupling_size_MHz": 15.8, "highest_NQR_line_MHz": 4.58}, "W": {"Vzz_1e21_V_per_m2": 23.6, "asymmetry": 0.54}, "Mo": {"Vzz_1e21_V_per_m2": 6.11, "asymmetry": 0.28, "isotope": "95Mo", "quadrupole_coupling_size_MHz": 3.25, "highest_NQR_line_MHz": 0.961}, "O1": {"Vzz_1e21_V_per_m2": -3.63, "asymmetry": 0.35, "isotope": "17O", "quadrupole_coupling_size_MHz": 2.25, "highest_NQR_line_MHz": 0.66}, "O2": {"Vzz_1e21_V_per_m2": -2.62, "asymmetry": 0.33, "isotope": "17O", "quadrupole_coupling_size_MHz": 1.62, "highest_NQR_line_MHz": 0.477}, "O3": {"Vzz_1e21_V_per_m2": -3.37, "asymmetry": 0.34, "isotope": "17O", "quadrupole_coupling_size_MHz": 2.09, "highest_NQR_line_MHz": 0.612}}}, "structure": {"cell": {"a": 5.278, "b": 5.291, "c": 9.305, "beta": 123.53}, "sites": [["Zn", "4e", 0.2681, 0.0217, 0.7511], ["W", "2a", 0, 0, 0], ["Mo", "2d", 0.5, 0, 0.5], ["O", "4e", 0.0818, 0.1784, 0.424], ["O", "4e", 0.2581, 0.6581, 0.4397], ["O", "4e", 0.3588, 0.1057, 0.2403]], "relaxed_in": "r²SCAN+U (U = 3 eV on W and 2.7 eV on Mo)", "starting_structure": "a calculated one from the Alexandria database"}, "ground_state": {"method": "r²SCAN+U", "program": "dft", "energy_above_hull_meV_per_atom": 83, "magnetic_order": "ferromagnetic"}, "notes_on_the_results": {"notes": ["The remaining notes are on the crystal's structure and ground state.", "The electrons with a U may settle in several states, and this is the lowest that a search found in this cell."]}, "run_times": {"this_property": ["r²SCAN+U single point with electric field gradients (20 atoms, 200 k-points, spin-polarised): 31 s on 16 vCPUs (AMD EPYC)."]}}